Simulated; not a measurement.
{"material": "amorphous Ti₁O₁.₄₅N₀.₃₆ on monolayer WS₂", "family": "amorphous insulators on monolayer channels", "design": {"channel": "WS2", "host": "Ti", "guest": null, "share": 0.3, "nitrogen": 0.2}, "what": "one periodic stack of amorphous Ti₁O₁.₄₅N₀.₃₆ and monolayer WS₂, with two interfaces", "formula": "Ti42W12H8N16O64S24", "method": "A stack is periodic, with one perfect trigonal prismatic sheet of 12 formula units between the two faces of a film of the insulator. The film was melted and quenched alone by the learned potential PET-MAD, with every mass set to 25 u, and four hydrogens on each face, which extra anions balance (two H₂O in an oxide). Restraints kept it within 21 Å, the anions apart, and each hydrogen on an anion near its face. That potential, with D3's dispersion, laid the sheet on the film and set the stack's height. Then r²SCAN+rVV10 relaxed its atoms for up to about eight steps at Γ, and r²SCAN at one other k-point lined up the sheet and the film's middle by the potentials at their atoms. The insulator's edges are medians over 6 cells of the glass alone, which PET-MAD quenched and r²SCAN relaxed. They are from PBE0 with 1/ε∞ of exact exchange, in one snapshot of PET-MAD's zero-point and 300 K vibrations. The sheet is cut from the 2H crystal, as r²SCAN+rVV10 relaxes that. Its edges are the free sheet's in HSE06, each moved as spin–orbit coupling moves r²SCAN's. The code is our DFT code, but for the crystal, the spin–orbit shifts and the glass's ε∞, which are VASP's.", "check_against_measurements": {"summary": "This method failed its check, against 20 barriers for holes by photoemission on MoS₂ and WS₂ of one or more layers. A change of insulator was 1.31 eV off (root mean square), where 0.5 was allowed and predicting no change gives 1.28. The values were 1.0 eV off, and the worst, one each of TiO₂ and ZnO, 2.5 eV. Three changes of channel on silica were 0.95 eV off, against 0.57. Six conduction edges by internal photoemission were from 0.4 eV too low to 1.4 eV too high. These figures are from before hydrogen was tethered to the anions in the melt. The channel's gap, which the barrier for electrons subtracts, is unchecked, as are the density, the permittivity and the bonds.", "properties": {}}, "caveats": ["The barriers rest on the dipoles of the film's faces, which the potential and the assumed amount of hydrogen set, and the standard errors leave that out. The potential feels no long-range field, and nothing keeps a film unpolarised. So a stack's barriers are for the film's middle, between faces whose own can differ by 2 eV. An insulator that is grown on a sheet may meet it quite differently, and its screening of the sheet's gap isn't included.", "A stack has a gap if r²SCAN gives it over 0.3 eV at its one k-point. The others are averaged in, and the mean is unsound if they are the majority.", "By our own rule, a cell is partly crystallised if its cations' strongest Bragg peak is over half a perfect crystal's. Glassy ones have 0.15 to 0.4 of it, and some lie between.", "The hybrid's gaps of these glasses can miss those of real films by about 2 eV either way. Silica's is 9.9 eV against a measured 8.9 (Afanas'ev and Stesmans, 2000).", "The quick quench leaves defects in some films, such as molecules of water, or silicon with under four anions."], "this_stack": {"electron_barrier_ev": -0.157, "hole_barrier_ev": 1.504, "r2scan_gap_at_one_k_point_ev": 1.627}, "mean_of_all_stacks": {"electron_barrier_ev": -0.058, "hole_barrier_ev": 1.405, "percent_with_a_gap": 100.0}, "partly_crystallised": false, "strongest_bragg_peak_of_the_cations": 0.412, "closest_pair_across_without_hydrogen": {"atoms": "S–O", "angstrom": 3.13}, "hydrogens_on_no_anion": 0, "oxygens_with_two_or_more_hydrogens": 1, "quench_ps": 14.4, "structure_from_learned_potential": {"lattice_angstrom": [[10.97, 0.0, 0.0], [-5.485, 9.5, 0.0], [0.0, 0.0, 23.697]], "sites_fractional": [["W", 0.1779, 0.6838, 0.0536], ["S", 0.8446, 0.3497, 0.9872], ["S", 0.8454, 0.3517, 0.1197], ["W", 0.3439, 0.0165, 0.0546], ["S", 0.012, 0.685, 0.9874], ["S", 0.0114, 0.6837, 0.1196], ["W", 0.1782, 0.1838, 0.054], ["S", 0.8464, 0.8535, 0.989], ["S", 0.8444, 0.8504, 0.1199], ["W", 0.3449, 0.5173, 0.0536], ["S", 0.0115, 0.1839, 0.9878], ["S", 0.0121, 0.1852, 0.12], ["W", 0.5114, 0.8506, 0.0541], ["S", 0.1783, 0.5172, 0.9876], ["S", 0.1782, 0.5173, 0.1195], ["W", 0.5107, 0.3501, 0.0542], ["S", 0.1789, 0.0178, 0.988], ["S", 0.1782, 0.018, 0.1204], ["W", 0.6783, 0.6852, 0.0534], ["S", 0.3448, 0.3505, 0.9881], ["S", 0.3454, 0.3516, 0.1199], ["W", 0.845, 0.0184, 0.0544], ["S", 0.5115, 0.6844, 0.9877], ["S", 0.5117, 0.6835, 0.1196], ["W", 0.6792, 0.1841, 0.0543], ["S", 0.3449, 0.8509, 0.9881], ["S", 0.3443, 0.8499, 0.1201], ["W", 0.8464, 0.5172, 0.053], ["S", 0.5115, 0.1829, 0.9894], ["S", 0.5118, 0.1849, 0.1202], ["W", 0.0124, 0.8512, 0.0541], ["S", 0.677, 0.516, 0.9881], ["S", 0.6802, 0.5193, 0.1177], ["W", 0.0111, 0.3505, 0.0535], ["S", 0.6783, 0.0172, 0.9882], ["S", 0.6776, 0.0172, 0.1203], ["O", 0.5646, 0.2502, 0.5475], ["O", 0.916, 0.0629, 0.5456], ["Ti", 0.7292, 0.0556, 0.3305], ["N", 0.5555, 0.5514, 0.3678], ["O", 0.0924, 0.5268, 0.6501], ["O", 0.779, 0.8352, 0.3933], ["N", 0.6693, 0.5406, 0.7817], ["Ti", 0.359, 0.3107, 0.7063], ["O", 0.4632, 0.985, 0.4929], ["Ti", 0.5903, 0.9388, 0.8], ["O", 0.9371, 0.258, 0.7386], ["O", 0.6702, 0.6375, 0.5757], ["Ti", 0.2507, 0.8398, 0.5287], ["O", 0.337, 0.0589, 0.2926], ["O", 0.7901, 0.9565, 0.2933], ["Ti", 0.2893, 0.5723, 0.4436], ["Ti", 0.693, 0.4144, 0.7293], ["O", 0.306, 0.7529, 0.7008], ["N", 0.5186, 0.315, 0.3381], ["O", 0.4489, 0.7302, 0.4042], ["O", 0.7654, 0.6928, 0.8797], ["O", 0.7269, 0.6378, 0.4624], ["O", 0.1743, 0.0874, 0.7127], ["Ti", 0.0839, 0.9977, 0.7828], ["Ti", 0.2114, 0.9965, 0.6485], ["O", 0.2487, 0.0219, 0.812], ["O", 0.7882, 0.4998, 0.3446], ["Ti", 0.8119, 0.0358, 0.4691], ["O", 0.714, 0.2188, 0.3038], ["N", 0.5469, 0.364, 0.4568], ["O", 0.2762, 0.7565, 0.4599], ["O", 0.7603, 0.0243, 0.8335], ["Ti", 0.5328, 0.5966, 0.6358], ["O", 0.0961, 0.3277, 0.5775], ["Ti", 0.4269, 0.3538, 0.3936], ["O", 0.5897, 0.06, 0.6109], ["O", 0.4866, 0.5216, 0.8655], ["N", 0.185, 0.309, 0.6741], ["Ti", 0.1167, 0.5215, 0.5715], ["O", 0.8654, 0.1564, 0.6423], ["O", 0.1225, 0.8662, 0.4723], ["O", 0.3602, 0.2168, 0.6324], ["O", 0.1082, 0.6791, 0.5551], ["O", 0.575, 0.4322, 0.236], ["O", 0.4671, 0.2671, 0.8706], ["Ti", 0.1844, 0.9862, 0.3415], ["Ti", 0.5597, 0.5015, 0.5134], ["O", 0.3612, 0.5781, 0.6446], ["Ti", 0.8396, 0.6434, 0.8194], ["N", 0.5286, 0.9536, 0.3261], ["O", 0.9819, 0.26, 0.4553], ["O", 0.7754, 0.6952, 0.2801], ["Ti", 0.936, 0.42, 0.7934], ["O", 0.9146, 0.536, 0.8426], ["O", 0.1221, 0.5394, 0.7578], ["N", 0.9988, 0.8081, 0.3766], ["Ti", 0.5748, 0.9447, 0.5475], ["N", 0.2558, 0.8535, 0.3655], ["Ti", 0.0163, 0.1268, 0.6748], ["O", 0.2171, 0.2088, 0.5153], ["O", 0.2383, 0.1575, 0.3835], ["Ti", 0.6438, 0.5085, 0.3055], ["Ti", 0.2343, 0.4896, 0.705], ["O", 0.9165, 0.0185, 0.738], ["Ti", 0.11, 0.7324, 0.4144], ["O", 0.7234, 0.0509, 0.406], ["N", 0.6893, 0.3039, 0.663], ["N", 0.6221, 0.9834, 0.7192], ["O", 0.9207, 0.8325, 0.5329], ["O", 0.2237, 0.9751, 0.5667], ["Ti", 0.7199, 0.8849, 0.686], ["O", 0.2634, 0.3966, 0.4131], ["Ti", 0.5067, 0.1427, 0.3261], ["Ti", 0.4183, 0.8987, 0.4034], ["O", 0.7599, 0.3224, 0.4349], ["N", 0.61, 0.835, 0.6185], ["O", 0.6193, 0.7033, 0.7091], ["N", 0.3561, 0.4597, 0.7524], ["O", 0.969, 0.8136, 0.7903], ["N", 0.6725, 0.8658, 0.5037], ["O", 0.1043, 0.087, 0.6098], ["Ti", 0.4333, 0.1402, 0.8137], ["O", 0.5368, 0.452, 0.6754], ["N", 0.729, 0.1319, 0.5165], ["O", 0.4699, 0.5734, 0.4761], ["O", 0.8687, 0.9091, 0.6409], ["O", 0.4626, 0.2488, 0.7495], ["Ti", 0.7506, 0.193, 0.7047], ["Ti", 0.1022, 0.2069, 0.4148], ["O", 0.9979, 0.1842, 0.3492], ["Ti", 0.448, 0.8786, 0.659], ["Ti", 0.5298, 0.5956, 0.7823], ["O", 0.921, 0.579, 0.4497], ["O", 0.0526, 0.9759, 0.292], ["O", 0.4906, 0.1028, 0.4039], ["Ti", 0.9306, 0.1548, 0.807], ["O", 0.5286, 0.7542, 0.8084], ["O", 0.9387, 0.4071, 0.538], ["O", 0.2422, 0.542, 0.5162], ["Ti", 0.5299, 0.1919, 0.6216], ["Ti", 0.6002, 0.696, 0.4181], ["O", 0.9685, 0.315, 0.8442], ["N", 0.9938, 0.0222, 0.4525], ["O", 0.8999, 0.5526, 0.7278], ["Ti", 0.7701, 0.8382, 0.5704], ["Ti", 0.2467, 0.2875, 0.5856], ["O", 0.1067, 0.8178, 0.6731], ["Ti", 0.7372, 0.4859, 0.4181], ["Ti", 0.0822, 0.0167, 0.5292], ["Ti", 0.088, 0.649, 0.7017], ["N", 0.7337, 0.2913, 0.7688], ["Ti", 0.9168, 0.8204, 0.4457], ["Ti", 0.8958, 0.2126, 0.5675], ["O", 0.1073, 0.532, 0.4132], ["O", 0.4911, 0.0154, 0.829], ["O", 0.4267, 0.4403, 0.5726], ["Ti", 0.8737, 0.8502, 0.3191], ["Ti", 0.9474, 0.4121, 0.4579], ["O", 0.0625, 0.113, 0.8315], ["O", 0.3777, 0.8278, 0.5813], ["O", 0.3855, 0.0154, 0.6662], ["Ti", 0.5916, 0.1876, 0.4796], ["H", 0.0282, 0.1517, 0.3169], ["H", 0.4769, 0.885, 0.2942], ["H", 0.6229, 0.4893, 0.2033], ["H", 0.7735, 0.3179, 0.3132], ["H", 0.4733, 0.2413, 0.9092], ["H", 0.8122, 0.7791, 0.9013], ["H", 0.4744, 0.4257, 0.8678], ["H", 0.5793, 0.5837, 0.8829]]}, "structure_after_r2scan": {"lattice_angstrom": [[10.97, 0.0, 0.0], [-5.485, 9.5, 0.0], [0.0, 0.0, 23.697]], "sites_fractional": [["W", 0.2249, 0.704, 0.062], ["S", 0.892, 0.3706, 0.9957], ["S", 0.8919, 0.3707, 0.1285], ["W", 0.3908, 0.0367, 0.0622], ["S", 0.0582, 0.7041, 0.9957], ["S", 0.0585, 0.7041, 0.1283], ["W", 0.2246, 0.2037, 0.0624], ["S", 0.892, 0.8719, 0.9962], ["S", 0.8917, 0.8708, 0.1286], ["W", 0.3916, 0.5374, 0.0621], ["S", 0.0582, 0.2039, 0.9959], ["S", 0.0583, 0.2043, 0.1286], ["W", 0.5584, 0.8709, 0.0622], ["S", 0.2249, 0.5372, 0.9957], ["S", 0.225, 0.5375, 0.1283], ["W", 0.5576, 0.3704, 0.0625], ["S", 0.2247, 0.0374, 0.9959], ["S", 0.2246, 0.037, 0.1287], ["W", 0.7251, 0.7047, 0.062], ["S", 0.391, 0.3703, 0.9962], ["S", 0.391, 0.3707, 0.1286], ["W", 0.8917, 0.0378, 0.0625], ["S", 0.5583, 0.7044, 0.9958], ["S", 0.5584, 0.7041, 0.1284], ["W", 0.7256, 0.2042, 0.0622], ["S", 0.3917, 0.8707, 0.9959], ["S", 0.3914, 0.8704, 0.1284], ["W", 0.8923, 0.5371, 0.062], ["S", 0.5582, 0.2038, 0.9964], ["S", 0.5581, 0.2031, 0.1283], ["W", 0.0583, 0.8708, 0.0622], ["S", 0.7246, 0.5366, 0.9963], ["S", 0.7262, 0.5385, 0.1277], ["W", 0.0583, 0.3707, 0.0621], ["S", 0.7252, 0.0375, 0.996], ["S", 0.7248, 0.0375, 0.1286], ["O", 0.5447, 0.2316, 0.5438], ["O", 0.9037, 0.0569, 0.5445], ["Ti", 0.7234, 0.051, 0.3284], ["N", 0.5214, 0.541, 0.3578], ["O", 0.0792, 0.521, 0.6474], ["O", 0.7621, 0.8236, 0.3855], ["N", 0.6572, 0.5364, 0.7806], ["Ti", 0.349, 0.303, 0.7034], ["O", 0.4529, 0.9693, 0.4916], ["Ti", 0.5719, 0.9298, 0.7982], ["O", 0.9214, 0.2572, 0.7385], ["O", 0.6536, 0.6339, 0.574], ["Ti", 0.2433, 0.8336, 0.5249], ["O", 0.3432, 0.0803, 0.2935], ["O", 0.7804, 0.952, 0.2889], ["Ti", 0.2714, 0.571, 0.4372], ["Ti", 0.6832, 0.4128, 0.7266], ["O", 0.2896, 0.7512, 0.7007], ["N", 0.5431, 0.3274, 0.3541], ["O", 0.4301, 0.7267, 0.3949], ["O", 0.755, 0.6929, 0.8823], ["O", 0.7059, 0.6314, 0.4552], ["O", 0.1543, 0.0727, 0.7096], ["Ti", 0.0684, 0.9915, 0.7807], ["Ti", 0.1967, 0.9857, 0.6444], ["O", 0.2295, 0.0149, 0.8124], ["O", 0.7883, 0.5263, 0.347], ["Ti", 0.7976, 0.0313, 0.468], ["O", 0.719, 0.2206, 0.3037], ["N", 0.5191, 0.3673, 0.4595], ["O", 0.2602, 0.753, 0.454], ["O", 0.7422, 0.0152, 0.8311], ["Ti", 0.5168, 0.5928, 0.6352], ["O", 0.0864, 0.3232, 0.5739], ["Ti", 0.4072, 0.3476, 0.3947], ["O", 0.5805, 0.0531, 0.6119], ["O", 0.473, 0.5147, 0.8655], ["N", 0.1703, 0.2958, 0.6703], ["Ti", 0.102, 0.5156, 0.5687], ["O", 0.8591, 0.1559, 0.6413], ["O", 0.1131, 0.8676, 0.4703], ["O", 0.3473, 0.2114, 0.6295], ["O", 0.0974, 0.6747, 0.5516], ["O", 0.5825, 0.3833, 0.2445], ["O", 0.4581, 0.2595, 0.8722], ["Ti", 0.1792, 0.991, 0.3376], ["Ti", 0.54, 0.5116, 0.5102], ["O", 0.3451, 0.5731, 0.6442], ["Ti", 0.8245, 0.6407, 0.8208], ["N", 0.5203, 0.9612, 0.3211], ["O", 0.9637, 0.2548, 0.4528], ["O", 0.7625, 0.6899, 0.2739], ["Ti", 0.9222, 0.4133, 0.7913], ["O", 0.8993, 0.5324, 0.8397], ["O", 0.1076, 0.5306, 0.7552], ["N", 0.9898, 0.8142, 0.3735], ["Ti", 0.5618, 0.9332, 0.5485], ["N", 0.2409, 0.8511, 0.3597], ["Ti", 0.0022, 0.1086, 0.6708], ["O", 0.1997, 0.1967, 0.5113], ["O", 0.2275, 0.1577, 0.3819], ["Ti", 0.6419, 0.5096, 0.3039], ["Ti", 0.214, 0.4728, 0.7031], ["O", 0.8983, 0.0133, 0.7349], ["Ti", 0.0965, 0.7323, 0.4103], ["O", 0.7041, 0.0348, 0.404], ["N", 0.6718, 0.2971, 0.6606], ["N", 0.6085, 0.9765, 0.718], ["O", 0.9047, 0.8246, 0.5281], ["O", 0.2206, 0.9707, 0.5633], ["Ti", 0.7054, 0.8769, 0.6859], ["O", 0.2429, 0.3919, 0.4101], ["Ti", 0.5134, 0.1563, 0.3248], ["Ti", 0.4072, 0.8955, 0.3963], ["O", 0.7447, 0.3175, 0.4358], ["N", 0.5964, 0.8273, 0.6185], ["O", 0.6047, 0.695, 0.7082], ["N", 0.3417, 0.4514, 0.7495], ["O", 0.9502, 0.8064, 0.7872], ["N", 0.6631, 0.8622, 0.5043], ["O", 0.092, 0.0717, 0.6051], ["Ti", 0.4147, 0.1329, 0.8141], ["O", 0.5244, 0.4467, 0.6735], ["N", 0.7155, 0.1243, 0.5161], ["O", 0.4531, 0.5833, 0.4698], ["O", 0.8564, 0.9025, 0.6396], ["O", 0.4426, 0.2387, 0.7492], ["Ti", 0.735, 0.1868, 0.7009], ["Ti", 0.0814, 0.2032, 0.4142], ["O", 0.9759, 0.1744, 0.3474], ["Ti", 0.4336, 0.8718, 0.659], ["Ti", 0.5144, 0.5868, 0.7815], ["O", 0.9065, 0.5765, 0.4479], ["O", 0.0468, 0.9758, 0.2874], ["O", 0.4831, 0.095, 0.4026], ["Ti", 0.912, 0.1495, 0.8046], ["O", 0.5112, 0.7454, 0.8066], ["O", 0.9241, 0.401, 0.5365], ["O", 0.2167, 0.5343, 0.509], ["Ti", 0.5141, 0.1814, 0.6185], ["Ti", 0.5789, 0.6853, 0.4069], ["O", 0.9482, 0.3071, 0.8434], ["N", 0.9744, 0.0147, 0.4487], ["O", 0.8857, 0.5442, 0.7232], ["Ti", 0.7632, 0.8341, 0.5687], ["Ti", 0.2326, 0.277, 0.5824], ["O", 0.09, 0.8082, 0.6679], ["Ti", 0.7062, 0.4668, 0.4165], ["Ti", 0.0761, 0.0041, 0.523], ["Ti", 0.0744, 0.6419, 0.6991], ["N", 0.7186, 0.2864, 0.7662], ["Ti", 0.8949, 0.813, 0.4403], ["Ti", 0.8872, 0.2076, 0.5657], ["O", 0.089, 0.5302, 0.4068], ["O", 0.4739, 0.0093, 0.8262], ["O", 0.4055, 0.4383, 0.5689], ["Ti", 0.8664, 0.8465, 0.3135], ["Ti", 0.935, 0.4198, 0.4564], ["O", 0.0479, 0.1115, 0.8269], ["O", 0.3658, 0.8208, 0.5803], ["O", 0.3724, 0.0097, 0.6639], ["Ti", 0.5814, 0.1683, 0.4794], ["H", 0.0126, 0.1488, 0.3149], ["H", 0.4698, 0.9009, 0.2868], ["H", 0.6271, 0.4176, 0.2081], ["H", 0.7897, 0.3189, 0.307], ["H", 0.5015, 0.2516, 0.9066], ["H", 0.7991, 0.789, 0.8956], ["H", 0.4603, 0.419, 0.8696], ["H", 0.5636, 0.578, 0.8841]]}, "definitions": "The barrier for holes is the channel's valence edge less the insulator's, and that for electrons is the insulator's conduction edge less the channel's. By our own rule, the glass's valence edge passes over one filled level for every 20 anions, which in oxides usually puts it 0.2 to 0.7 eV under the highest, and with nitrogen can put it further. Its conduction edge passes over up to as many empty levels that are spread over fewer than ten atoms.", "run_times": ["r²SCAN and HSE06 on the channel in our DFT code, 2 runs (3 to 12 atoms): 22 to 28 s each on 16 vCPUs (AMD EPYC, Intel Xeon).", "melt, quench and vibrations of the glass with PET-MAD, 6 runs (107 atoms): 2,569 to 3,257 s each on 4 vCPUs (AMD EPYC).", "r²SCAN relaxation of the glass in our DFT code, 6 runs (107 atoms): 249 to 757 s each on 16 vCPUs (AMD EPYC).", "levels of the glass in our DFT code, once with HSE06 and twice with dielectric-dependent PBE0, 6 runs (107 atoms): 299 to 1,063 s each on 16 vCPUs (AMD EPYC, Intel Xeon).", "melt and quench of the film with PET-MAD, 16 runs (130 atoms): 1,856 to 2,684 s each on 4 vCPUs (AMD EPYC).", "relaxation of the sheet on the film with PET-MAD and D3, 16 runs (166 atoms): 508 to 703 s each on 4 vCPUs (AMD EPYC).", "r²SCAN+rVV10 relaxation of the stack in our DFT code, 16 runs (166 atoms): 76 to 157 s each on 16 vCPUs (AMD EPYC, Intel Xeon)."]}